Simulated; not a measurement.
{"formula": "RaNiIO6", "space_group": "P312", "property": "relaxed structure and formation energy", "method": {"name": "r²SCAN", "program": "our DFT code", "known_error": "On oxides and halides in our tests, it missed measured formation enthalpies by 0.07 eV per atom and volumes by 1% on average."}, "notes": ["DFT took every step of the relaxation. No distortion of lower symmetry was looked for, except any that an order of spins or orbitals brings, so the crystal may be unstable against one.", "The values with spin–orbit coupling rest on a further run, with no atom moved and the spins started along c. All the others leave it out. In our tests on six compounds, our DFT code and VASP differed by 0.01 eV per atom on average in the coupling's effect on the formation energy.", "The hull is built from a list of measured and predicted phases of these elements, in the same method. Most of those were relaxed by a learned potential and then loosely by DFT, which in a few left the potential's cell as it was.", "In our tests the cohesive energies of 22 transition metals missed by 0.4 eV per atom on average, and a compound carries its elements' errors in proportion.", "Our list of phases has no other structure of this formula, so none was compared.", "Nearly all the compounds of Ra from which the hull is built are copies of like elements' compounds, so a missing competing phase is likelier than usual.", "Radium has no stable isotope, so this crystal is radioactive.", "r²SCAN can choose the wrong magnetic order, or give one to a crystal that really has none."], "caution": "Some of these results are doubtful; see the notes after them.", "values": {"formation_energy_eV_per_atom": -1.269, "energy_above_hull_meV_per_atom": 0, "cohesive_energy_eV_per_atom": 3.98, "band_gap_eV": 0.67, "gap_is_direct": false, "least_direct_gap_eV": 0.78, "density_g_per_cm3": 6.17, "volume_Å3_per_atom": 15.18, "magnetic_order": "ferromagnetic", "kind_of_order_is_decided_in_this_method": false, "net_moment_μB_per_formula_unit": 1.0, "formation_energy_with_spin_orbit_eV_per_atom": -1.259, "band_gap_with_spin_orbit_eV": 0.66, "dimensions_of_bonding": 3, "is_polar": false, "nearest_neighbours_Å": {"I–O": 1.89, "Ni–O": 1.96, "Ra–O": 2.75}, "neighbours": {"Ra": "6 O at 2.75 Å [RaO₆ octahedron, angles 76 to 105°; 6 more O at 3.70 Å]", "Ni": "6 O at 1.96 Å [NiO₆ octahedron, angles 78 to 98°]", "I": "6 O at 1.89 Å [IO₆ octahedron, angles 81 to 98°]", "O": "1 I at 1.89 Å, 1 Ni at 1.96 Å (I–O–Ni 100°) and 1 Ra at 2.75 Å"}, "lowest_mixture_of_other_formulas": [{"formula": "Ra(IO3)2", "space_group": "C2/c", "share_of_atoms": 0.375, "formation_energy_eV_per_atom": -1.111, "structure_is_by_analogy": true}, {"formula": "Ni2O3", "space_group": "R-3c", "share_of_atoms": 0.278, "formation_energy_eV_per_atom": -1.069, "structure_is_by_analogy": true}, {"formula": "Ra5I2O12", "space_group": "Pnma", "share_of_atoms": 0.264, "formation_energy_eV_per_atom": -1.982, "structure_is_by_analogy": true}, {"formula": "O2", "space_group": "C2/m", "share_of_atoms": 0.083, "formation_energy_eV_per_atom": -0.028, "structure_is_from": "the Materials Project"}], "energy_above_that_mixture_meV_per_atom": -30}, "structure": {"cell": {"a": 5.124, "c": 6.008}, "sites": [["Ra", "1a", 0, 0, 0], ["Ni", "1d", "1/3", "2/3", 0.5], ["I", "1f", "2/3", "1/3", 0.5], ["O", "6l", 0.3882, 0.0103, 0.6796]], "relaxed_in": "r²SCAN", "before_relaxation": {"source": "a calculated one, made by putting other elements into a structure from the Materials Project or the Crystallography Open Database, with its cell estimated from like compounds, by learned potentials and a fit to DFT's volumes", "space_group": "P312", "cell": {"a": 5.177, "c": 5.9}, "sites": [["Ra", "1a", 0, 0, 0], ["Ni", "1d", "1/3", "2/3", 0.5], ["I", "1f", "2/3", "1/3", 0.5], ["O", "6l", 0.3872, 0.0107, 0.6843]]}}, "notes_on_the_results": {"notes": ["Through its 6 O, Ra shares corners with 6 Ni and 6 I. Through its 6 O, Ni shares edges with 3 I, and corners with 6 Ra. Through its 6 O, I shares edges with 3 Ni, and corners with 6 Ra.", "The formation energy is relative to bcc Ra, ferromagnetic fcc Ni, solid I₂ and O₂ molecules.", "The relaxed crystal is itself among the listed phases, one built by analogy with a form of BaNiIO₆.", "The magnetic order is undecided, since the lowest states are too close to rank with confidence.", "A distortion to a lower symmetry strains the crystal by up to 2.2% and shifts atoms by up to 0.10 Å, which is averaged out in the structure that is given. Before that averaging, Ni has 6 O (2 at 1.87, 2 at 1.92 and 2 at 2.10 Å).", "The band gap is indirect, from Γ to L. Both edges of the gap belong to the majority spin. The least direct gap within one spin lies at L.", "Without a U, the gap in r²SCAN of a compound with moments on an open d shell can be several times too narrow."]}, "run_times": {"relaxation_and_ground_state": ["Our DFT code, r²SCAN single point, 16 runs: from 10 s (9 atoms, 150 k-points, light settings) to 41 s (9 atoms, 100 k-points, spin-polarised, light settings) on 4 vCPUs (AMD EPYC), summing to 7.9 min.", "Our DFT code, r²SCAN single point, 7 runs (spin-polarised): from 15 s (18 atoms, 48 k-points, light settings) to 2.4 min (36 atoms, 48 k-points, light settings) on 16 vCPUs (AMD EPYC), summing to 5.0 min.", "Our DFT code, r²SCAN relaxation, 2 runs (9 atoms, spin-polarised): 61 s (7×7×7 k-mesh, 6 steps) and 4.2 min (294 k-points, 13 steps) on 16 vCPUs (AMD EPYC).", "Our DFT code, r²SCAN single point with band energies, 2 runs (9 atoms, 294 k-points, spin-polarised): 34 s (bands at 10 k-points) and 57 s (bands at 253 k-points) on 16 vCPUs (AMD EPYC).", "Our DFT code, r²SCAN single point with band energies (9 atoms, 84 k-points, bands at 20 k-points, spin-polarised): 60 s on 4 vCPUs (AMD EPYC).", "Our DFT code, r²SCAN+SOC single point with band energies (9 atoms, 84 k-points, bands at 20 k-points): 63 s on 16 vCPUs (AMD EPYC).", "Together these used 4.0 vCPU-hours."]}}